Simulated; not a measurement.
{"formula": "CaFeCoSi2", "space_group": "I-4m2", "property": "orbital make-up of the electronic states", "method": {"name": "r²SCAN, with Löwdin's projections of the states", "program": "our DFT code", "known_error": "In our tests on 61 crystals, our DFT code and VASP agreed within 0.05 eV on a centre and 1 point on a share nine times in ten, but another choice of orbitals often changes a share by 10 to 60% of itself, and typically moves a centre by 0.1 eV, or by 0.3 for an early metal's d and 0.7 for a metal's p."}, "notes": ["Our DFT code projects the states on free atoms' orbitals, made orthogonal by Löwdin's method, and our own script averages over energy, so counts and shares are approximate.", "A shell's centre is the mean energy of the middle 80% of its filled states, over all its element's atoms, and its marks are the means around their 10% and 90% points. Its count includes its share of the bonds, so a formally empty shell has one too.", "Energies are from the Fermi level, and states are counted down to −12 eV, or −17 for Si 3p. A shell may have gaps between its marks, so its centre is a mean and needn't be a level. Weight in a distant band can pull a mark far out, and the centre too.", "Densities of states are of both spins, and are converged to about 5%, except beside narrow peaks and in dips. Those at the Fermi level are averaged over about 0.1 eV, so beside a steep edge they take in its tail.", "The rest of the states lies in shells that aren't named, such as most elements' outer s, or in no orbital, as between the atoms. Most metals' empty p shells aren't projected on, so their neighbours' counts and shares take in part of that weight.", "The empty d shell of Ca is projected on for the shares, and not for the counts.", "The d shell of Ca is wide enough to take in part of the neighbours' states, so its weight at the Fermi level can be too high.", "The remaining notes are on the crystal's structure and ground state.", "r²SCAN puts the magnetic metals Cr, Fe and Co too low in energy beside many of their compounds, so one that has been made can seem unstable, most of all where that element is among its competing phases.", "r²SCAN can give a metal moments that are too large, or that the real one lacks, and can choose the wrong order."], "caution": "The crystal's structure or ground state is in some doubt; see the notes after the results.", "values": {"filled_shells": {"Fe 3d": {"electrons_per_atom": 7.0, "centre_eV": -2.03, "lower_mark_eV": -3.9, "upper_mark_eV": -0.5}, "Co 3d": {"electrons_per_atom": 8.1, "centre_eV": -1.83, "lower_mark_eV": -3.5, "upper_mark_eV": -0.7}, "Si 3p": {"electrons_per_atom": 3.2, "centre_eV": -3.27, "lower_mark_eV": -5.7, "upper_mark_eV": -1.2}}, "states_at_the_fermi_level_per_eV_per_atom": 0.49, "mean_states_per_eV_per_atom_in_ranges_from_the_fermi_level": {"−1.5 to 0 eV": 0.95, "−0.3 to 0 eV": 0.52, "0 to 0.3 eV": 0.5, "0 to 1.5 eV": 0.56}, "shares_at_the_fermi_level_percent": {"Fe 3d": 45, "Co 3d": 22, "Si 3p": 14, "Ca 3d": 10, "the rest": 9}, "states_at_the_fermi_level_per_eV_per_atom_of_its_element": {"Ca 3d": 0.24, "Fe 3d": 1.09, "Co 3d": 0.55, "Si 3p": 0.17}}, "structure": {"cell": {"a": 3.921, "c": 9.856}, "sites": [["Ca", "2a", 0, 0, 0], ["Fe", "2c", 0, 0.5, 0.25], ["Co", "2d", 0, 0.5, 0.75], ["Si", "4e", 0, 0, 0.3662]], "relaxed_in": "r²SCAN", "starting_structure": "a calculated one from the Alexandria database"}, "ground_state": {"method": "r²SCAN", "program": "our DFT code", "energy_above_hull_meV_per_atom": 54, "magnetic_order": "antiferromagnetic", "kind_of_order_is_decided_in_this_method": false}, "notes_on_the_results": {"notes": ["Within 1.5 eV of the Fermi level the density of states, per eV and atom and averaged over about 0.1 eV, is highest (1.43) at −1.35 eV. Within 1.5 eV of the Fermi level it is lowest (0.43) at +0.45 eV.", "The remaining notes are on the crystal's structure and ground state.", "The magnetic order is undecided, since the lowest states are too close to rank with confidence.", "In its magnetic order, a distortion strains the crystal by up to 0.3%, which is averaged out in the structure that is given."]}, "run_times": {"this_property": ["Our DFT code, r²SCAN single point with density of states, 2 runs (10 atoms, 500 k-points, 2,916-point k-mesh for the density of states, spin-polarised): 1.8 to 2.0 min each on 16 vCPUs (AMD EPYC).", "Of these, the runs added for the analysis of the shells (methods run: r²SCAN) used 32 vCPU-minutes.", "Of these, the runs added for the analysis of the Fermi level (methods run: r²SCAN) used 29 vCPU-minutes.", "A calculation may also rest on runs that weren't added for it."]}}